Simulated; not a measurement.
{"property": "hyperfine couplings of a paramagnetic defect, as ESR and ENDOR would see them", "host": "hexagonal La₂O₃", "formula": "La2O3", "defect": "Ge on a site of La", "symbol": "Ge_La", "charge": -2, "spin_S": "1/2", "method": "Every coupling is calculated by DFT, and not measured, in the plane-wave PAW program VASP 6.6.1 (a patched build), with the tensors as in Szász, Hornos, Marsman and Gali (Phys. Rev. B 88, 075202). Each is under its method's name: the screened hybrid HSE06; DD-PBE0, an unscreened hybrid with a share of 1/ε∞ = 0.225 of exact exchange (with ε∞ from r²SCAN in our DFT code); the meta-GGA r²SCAN; or the GGA PBEsol. With less exact exchange a trapped carrier tends to spread further. The cell has 120 sites, on r²SCAN's lattice from our DFT code, with the Γ point alone, a cutoff of 400 eV and the PAW files Ge_d_GW, La_GW and O. The starting structure and the spin came from an earlier search over sites, shapes and spins, in r²SCAN and HSE06 in our DFT code. HSE06 relaxed it at that spin, aiming at forces under 0.05 eV/Å. Each method was then made self-consistent at that one structure and spin, from HSE06's orbitals. The contact term includes VASP's perturbative term for the core's polarisation at O, which VASP finds with a GGA's potential in every method. It leaves out the frozen core's polarisation at Ge and La. No quadrupole coupling is given for La, as the field gradient there depends too much on the PAW file or on spin–orbit coupling. The calculation is scalar-relativistic, with no spin–orbit coupling, and so has no g shift and no orbital term. It has no vibrations either. Nuclear spins, moments and abundances are from EasySpin's table, after Stone (IAEA INDC(NDS)-0658 and 0650).", "lab_check": "For nuclei other than transition-metal guests' own, the method passed its check against 73 measured couplings of 45 centres: HSE06's median error in a coupling's size was 7%, with 65 within 30%. DD-PBE0's was 7%, r²SCAN's 10% and PBEsol's 19%. HSE06's median error in 16 measured quadrupole couplings' sizes was 8%, and 58 of 71 centres had the point group of their source's model. Signs weren't checked, and many of the measured values were read from abstracts or from others' tables. Another 8 measured centres have no finished calculation.", "known_error": "In tests in HSE06 on a few centres, the largest coupling of the atom with the most spin changed by up to 7% in a cell twice as large (5 centres, in SiC, AlN, Si₃N₄ and HfO₂), by up to 3% with a higher cutoff and finer grids (9 centres), and by under 1% when relaxed further (10). In the first two of those tests, weaker couplings changed by up to 11% and 6%. All of those were at the Γ point. For five more centres in smaller cells of InGaZnO₄, In₂O₃ and ZnO, three of them at a mean-value point, the higher cutoff and finer grids changed none by over 4%. In narrower gaps the spin reaches further, and the errors are larger: for Se⁺ in Si, in PBEsol, 512 sites on a mesh changed the nearest Si's coupling by about 20%, and a weaker one by over a factor of two. Each PAW file was tested on a few small radicals or free ions, against all-electron X2C in PySCF in the same functional, with the coupling's operator by our own code. Each isotope below has VASP's error in a for the worst test with s-like spin, and for the worst with pure p or d spin, whose a comes from polarisation alone, where there was such a test. Those errors are percentages of the all-electron HSE06 value, and a positive one lies on the side away from zero. With p or d spin, much of r²SCAN's and PBEsol's difference from HSE06 in a is this error in the core's treatment, so b and the atoms' spins compare the functionals more fairly. The field gradients weren't tested in that way. Quadrupole couplings of B, Zn, Ga, Ge and In may be somewhat off. Searching 61 defects again, with three times the random moves, found a lower state at 7 of their 183 stable charges (4%).", "definitions": "Couplings are for H = S·A·I, with the state's whole spin S, and include the sign of the isotope's magnetic moment. The isotropic part a is the contact term. The axial part b is half of the dipolar principal value of largest size, so an axial tensor has a + 2b along its axis and a − b across it. At g = 2, 28.0 MHz splits a line by 1 mT. Vzz is the electric field gradient's principal value of largest size, and η is |Vxx − Vyy|/|Vzz|. In the methods other than HSE06, b and Vzz are from the principal values whose axes lie nearest to HSE06's. An atom's spin is the net spin, in electrons, of all the space that is nearer to it than to any other atom, so a vacancy's is shared among its neighbours. The parts by angular momentum are those within its PAW sphere, which misses much of a diffuse orbital and can take in some of a neighbour's. Places are in Å from the defect's middle. They and the axes are in the Cartesian frame of the primitive cell below. A small v is a vacancy.", "notes": ["In the search this charge was never the lowest, at any Fermi level in the gap, so it would be seen only out of equilibrium, as after light or irradiation."], "structure_in_HSE06": {"in_words": "One Ge lies 0.88 Å from a 7-fold site of La, with 2 O at 1.94 to 1.98 Å and 1 La at 3.25 Å. Of the host's other atoms, these have drawn together: O–La from 3.68 to 2.60 Å.", "atoms_as_element_x_y_z_spin": ["Ge 0.00 0.00 0.00 0.50", "O 1.84 -0.33 0.50 0.07", "O -0.11 -1.49 -1.31 0.06", "O -2.53 -0.48 0.67 0.05", "La 1.80 -2.70 0.00 0.01", "O -0.17 3.25 0.77 0.00", "La -2.12 -2.64 0.05 0.03", "O 2.11 2.15 -1.64 0.02", "O -0.19 0.85 3.38 0.03", "La 1.84 -0.23 -2.98 0.01", "La 1.78 -0.36 3.05 0.03", "O -2.45 2.14 -1.66 0.01", "O -0.18 0.81 -3.60 0.01", "La -2.21 -0.21 -2.97 0.01", "La -2.19 -0.36 2.98 0.04"]}, "spin_on_all_atoms_by_element": {"HSE06": {"Ge": 0.5, "La": 0.15, "O": 0.35}, "DD-PBE0": {"Ge": 0.49, "La": 0.16, "O": 0.35}, "r²SCAN": {"Ge": 0.48, "La": 0.17, "O": 0.35}, "PBEsol": {"Ge": 0.43, "La": 0.21, "O": 0.36}}, "isotopes": {"⁷³Ge": {"I": "9/2", "γ/2π_MHz/T": -1.49, "Q_barn": -0.19, "natural_abundance_percent": 7.73, "tests_on_radicals": {"with s-like spin": {"all_electron_a_in_HSE06_MHz": -209, "VASP's_error_percent": {"HSE06": -3, "r²SCAN": -4, "PBEsol": 0}}, "with pure p spin": {"all_electron_a_in_HSE06_MHz": -60.2, "VASP's_error_percent": {"HSE06": -12, "r²SCAN": -18, "PBEsol": 1}}, "VASP's_error_in_b_in_HSE06_percent": -1}}, "¹⁷O": {"I": "5/2", "γ/2π_MHz/T": -5.774, "Q_barn": -0.0256, "natural_abundance_percent": 0.038, "tests_on_radicals": {"with s-like spin": {"all_electron_a_in_HSE06_MHz": -275, "VASP's_error_percent": {"HSE06": 3, "r²SCAN": 15, "PBEsol": 6}}, "with pure p spin": {"all_electron_a_in_HSE06_MHz": -58.8, "VASP's_error_percent": {"HSE06": 5, "r²SCAN": 69, "PBEsol": 19}}, "VASP's_error_in_b_in_HSE06_percent": 2}}, "¹³⁹La": {"I": "7/2", "γ/2π_MHz/T": 6.061, "Q_barn": 0.2, "natural_abundance_percent": 99.91, "tests_on_radicals": {"with pure d spin": "none", "with s-like spin": {"all_electron_a_in_HSE06_MHz": 2920, "VASP's_error_percent": {"HSE06": -8, "r²SCAN": -11, "PBEsol": -17}}, "VASP's_error_in_b_in_HSE06_percent": -2}}}, "about_the_shells": "No symmetry was imposed on the runs. The approximate point group has those of the crystal's operations that keep the nearby atoms within 0.07 Å (0.2 Å in a flexible network, if its bonds match), and the main spins and their couplings within 15%, in HSE06 or on a mesh if one was run. Spins and tensors are averaged over it, since the supercell and its k-point often have less symmetry than the defect. Where they split like nuclei by more than that, the group found is too low. A shell is the nuclei of one element that lie about as far from the defect's middle and whose principal values match within about 5% of the largest, by symmetry or by chance. Its values are their mean, and its place, neighbours and axis are those of one of them. Only the defect's own atoms, those with the most spin and the most strongly coupled are given, and none that lies nearly as close to the defect's image in the next cell. The values are for one frozen structure, whose spin can be gathered on fewer atoms than ESR finds. A real centre that hops or tunnels between like distortions shows their average, and one on another of the host's sites may differ.", "approximate_point_group": "C1", "shells": [{"nucleus": "⁷³Ge", "count": 1, "role": "the defect's own and the one with the most spin in HSE06", "place_Å": "0.00 0.00 0.00", "neighbours": "2 O at 1.94 to 1.98 Å and 1 La at 3.25 Å", "spin_on_each_atom": {"HSE06": 0.498, "DD-PBE0": 0.492, "r²SCAN": 0.481, "PBEsol": 0.431}, "spin_in_its_sphere_in_HSE06": {"s": -0.003, "p": 0.231, "d": 0.003}, "isotropic_a_MHz": {"HSE06": 46.4, "DD-PBE0": 46.7, "r²SCAN": 38.0, "PBEsol": 28.9}, "axial_b_MHz": {"HSE06": -26.4, "DD-PBE0": -26.2, "r²SCAN": -26.5, "PBEsol": -22.7}, "principal_values_in_HSE06_MHz": [74.1, 71.6, -6.43], "axis_of_b_in_HSE06": "-0.20 -0.61 0.77", "quadrupole_coupling_eQVzz/h_MHz": {"HSE06": 47.4, "DD-PBE0": 46.7, "r²SCAN": 47.1, "PBEsol": 35.7}, "η_in_HSE06": 0.99}, {"nucleus": "¹⁷O", "count": 1, "place_Å": "1.84 -0.33 0.50", "from_the_nearest_atom_with_the_most_spin_Å": 1.94, "neighbours": "1 Ge at 1.94 Å and 3 La at 2.37 to 2.55 Å", "spin_on_each_atom": {"HSE06": 0.072, "DD-PBE0": 0.072, "r²SCAN": 0.073, "PBEsol": 0.07}, "spin_in_its_sphere_in_HSE06": {"s": 0.001, "p": 0.044}, "isotropic_a_MHz": {"HSE06": -7.84, "DD-PBE0": -7.34, "r²SCAN": -13.7, "PBEsol": -3.3}, "core's_part_of_a_in_HSE06_MHz": 7.88, "axial_b_MHz": {"HSE06": -9.99, "DD-PBE0": -10.0, "r²SCAN": -10.1, "PBEsol": -9.17}, "principal_values_in_HSE06_MHz": [-27.8, 2.47, 1.82], "axis_of_b_in_HSE06": "0.66 0.45 -0.60", "quadrupole_coupling_eQVzz/h_MHz": {"HSE06": -2.68, "DD-PBE0": -2.66, "r²SCAN": -2.7, "PBEsol": -2.49}, "η_in_HSE06": 0.4}, {"nucleus": "¹³⁹La", "count": 1, "place_Å": "-2.19 -0.36 2.98", "from_the_nearest_atom_with_the_most_spin_Å": 3.71, "neighbours": "7 O at 2.33 to 3.15 Å", "spin_on_each_atom": {"HSE06": 0.036, "DD-PBE0": 0.037, "r²SCAN": 0.037, "PBEsol": 0.044}, "spin_in_its_sphere_in_HSE06": {"p": 0.002, "d": 0.008, "f": 0.004}, "isotropic_a_MHz": {"HSE06": 14.2, "DD-PBE0": 14.2, "r²SCAN": 15.5, "PBEsol": 18.6}, "axial_b_MHz": {"HSE06": 3.74, "DD-PBE0": 3.84, "r²SCAN": 4.18, "PBEsol": 4.1}, "principal_values_in_HSE06_MHz": [21.7, 10.7, 10.1], "axis_of_b_in_HSE06": "0.83 -0.25 -0.50"}, {"nucleus": "¹⁷O", "count": 1, "place_Å": "-2.53 -0.48 0.67", "from_the_nearest_atom_with_the_most_spin_Å": 2.66, "neighbours": "3 La at 2.24 to 2.33 Å", "spin_on_each_atom": {"HSE06": 0.05, "DD-PBE0": 0.05, "r²SCAN": 0.049, "PBEsol": 0.05}, "spin_in_its_sphere_in_HSE06": {"s": 0.001, "p": 0.025}, "isotropic_a_MHz": {"HSE06": -8.78, "DD-PBE0": -8.55, "r²SCAN": -10.4, "PBEsol": -6.17}, "core's_part_of_a_in_HSE06_MHz": 4.35, "axial_b_MHz": {"HSE06": -5.71, "DD-PBE0": -5.72, "r²SCAN": -5.95, "PBEsol": -5.31}, "principal_values_in_HSE06_MHz": [-20.2, -3.4, -2.74], "axis_of_b_in_HSE06": "0.97 -0.11 0.20", "quadrupole_coupling_eQVzz/h_MHz": {"HSE06": -1.31, "DD-PBE0": -1.33, "r²SCAN": -1.37, "PBEsol": -1.36}, "η_in_HSE06": 0.79}, {"nucleus": "¹⁷O", "count": 1, "place_Å": "-0.11 -1.49 -1.31", "from_the_nearest_atom_with_the_most_spin_Å": 1.98, "neighbours": "1 Ge at 1.98 Å and 5 La at 2.61 to 2.97 Å", "spin_on_each_atom": {"HSE06": 0.057, "DD-PBE0": 0.058, "r²SCAN": 0.06, "PBEsol": 0.056}, "spin_in_its_sphere_in_HSE06": {"s": 0.001, "p": 0.029}, "isotropic_a_MHz": {"HSE06": -5.42, "DD-PBE0": -5.03, "r²SCAN": -11.1, "PBEsol": -1.42}, "core's_part_of_a_in_HSE06_MHz": 5.23, "axial_b_MHz": {"HSE06": -7.16, "DD-PBE0": -7.17, "r²SCAN": -6.9, "PBEsol": -6.5}, "principal_values_in_HSE06_MHz": [-19.7, 1.86, 1.62], "axis_of_b_in_HSE06": "-0.11 -0.64 0.76", "quadrupole_coupling_eQVzz/h_MHz": {"HSE06": -3.28, "DD-PBE0": -3.26, "r²SCAN": -3.36, "PBEsol": -3.04}, "η_in_HSE06": 0.21}, {"nucleus": "¹³⁹La", "count": 1, "place_Å": "3.77 0.93 -0.04", "from_the_nearest_atom_with_the_most_spin_Å": 3.89, "neighbours": "7 O at 2.34 to 2.81 Å", "spin_on_each_atom": {"HSE06": 0.005, "DD-PBE0": 0.005, "r²SCAN": 0.006, "PBEsol": 0.007}, "spin_in_its_sphere_in_HSE06": {"p": 0.001, "d": 0.003, "f": 0.001}, "isotropic_a_MHz": {"HSE06": 14.8, "DD-PBE0": 15.1, "r²SCAN": 17.4, "PBEsol": 18.1}, "axial_b_MHz": {"HSE06": 1.77, "DD-PBE0": 1.8, "r²SCAN": 1.89, "PBEsol": 2.01}, "principal_values_in_HSE06_MHz": [18.3, 13.2, 12.8], "axis_of_b_in_HSE06": "0.68 0.66 -0.32"}, {"nucleus": "¹⁷O", "count": 1, "place_Å": "2.11 2.15 -1.64", "from_the_nearest_atom_with_the_most_spin_Å": 3.43, "neighbours": "5 La at 2.39 to 2.81 Å", "spin_on_each_atom": {"HSE06": 0.024, "DD-PBE0": 0.024, "r²SCAN": 0.025, "PBEsol": 0.024}, "spin_in_its_sphere_in_HSE06": {"s": 0.001, "p": 0.012}, "isotropic_a_MHz": {"HSE06": -9.53, "DD-PBE0": -9.36, "r²SCAN": -10.7, "PBEsol": -7.54}, "core's_part_of_a_in_HSE06_MHz": 1.86, "axial_b_MHz": {"HSE06": -2.34, "DD-PBE0": -2.37, "r²SCAN": -2.73, "PBEsol": -2.41}, "principal_values_in_HSE06_MHz": [-14.2, -7.24, -7.14], "axis_of_b_in_HSE06": "0.70 0.47 -0.54", "quadrupole_coupling_eQVzz/h_MHz": {"HSE06": 1.63, "DD-PBE0": 1.61, "r²SCAN": 1.43, "PBEsol": 1.42}, "η_in_HSE06": 0.22}, {"nucleus": "¹³⁹La", "count": 1, "place_Å": "1.80 -2.70 0.00", "from_the_nearest_atom_with_the_most_spin_Å": 3.25, "neighbours": "7 O at 2.34 to 2.88 Å and 1 Ge at 3.25 Å", "spin_on_each_atom": {"HSE06": 0.014, "DD-PBE0": 0.015, "r²SCAN": 0.015, "PBEsol": 0.02}, "spin_in_its_sphere_in_HSE06": {"d": 0.004, "f": 0.003}, "isotropic_a_MHz": {"HSE06": -9.04, "DD-PBE0": -9.03, "r²SCAN": -10.5, "PBEsol": -5.65}, "axial_b_MHz": {"HSE06": 0.81, "DD-PBE0": 0.84, "r²SCAN": 1.02, "PBEsol": 1.01}, "principal_values_in_HSE06_MHz": [-9.91, -9.79, -7.41], "axis_of_b_in_HSE06": "-0.42 0.59 0.69"}], "agreement_between_methods": {"about": "Each is against HSE06. The overlap is 1 − Σ|s − s′|/Σ(|s| + |s′|) over all atoms, and is 1 where their spins are the same. The counts and the mean are over the shells above that have a principal value of 5 MHz or more in HSE06, and the mean is of the changes' sizes, in the principal value whose axis lies nearest to that of HSE06's largest. DD-PBE0 has nearly HSE06's share of exact exchange in this host, so their agreement is little test.", "DD-PBE0": {"overlap_of_the_atoms'_spins": 0.99, "shells_with_the_same_sign_of_a": "8 of 8", "same_strongest_shell": true, "mean_change_in_the_largest_principal_value_percent": 1}, "r²SCAN": {"overlap_of_the_atoms'_spins": 0.98, "shells_with_the_same_sign_of_a": "8 of 8", "same_strongest_shell": true, "mean_change_in_the_largest_principal_value_percent": 16}, "PBEsol": {"overlap_of_the_atoms'_spins": 0.93, "shells_with_the_same_sign_of_a": "8 of 8", "same_strongest_shell": true, "mean_change_in_the_largest_principal_value_percent": 24}}, "host_crystal": {"space_group": "P-3m1", "primitive_cell_Å": ["3.9352 0.0000 0.0000", "-1.9676 3.4080 0.0000", "0.0000 0.0000 6.1270"], "supercell_matrix": [[2, 4, 0], [2, -2, 0], [-1, -2, -2]], "nearest_image_Å": 13.6}, "run_times": ["a rough start in PBEsol or PBEsol+U, an HSE06 relaxation, and the couplings in HSE06 and then in the three other methods, in VASP (120 atoms): 16,186 s on 16 vCPUs (AMD EPYC)."]}